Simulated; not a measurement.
{"formula": "RbLaSi(CN2)4", "space_group": "I-4", "property": "phonon spectrum", "method": {"name": "harmonic phonons by finite displacements in r²SCAN", "program": "The DFT code for the forces and phonopy 4.13 for the interpolation, with our own scripts for the force constants and sums", "known_error": "In our tests of r²SCAN on insulators without moments, the highest optical frequency at Γ, without any longitudinal shift, was typically 1.3% from the measured one (91 crystals) and the entropy at 298 K 1.2% (62), with nine in ten within about 6 and 4%, but one soft polar mode was 30% too low."}, "notes": ["The force constants are from frozen waves at 4 distinct wavevectors, on a superlattice that is at least 13 Å across.", "The LO–TO splitting is from Born charges and ε∞ found by perturbation theory with r²SCAN.", "The optical frequencies at Γ are without the shift of the longitudinal modes.", "The sums over the modes are given whether or not the crystal survives to each temperature, and leave out anharmonicity and thermal expansion.", "An instability between the calculated wavevectors could be missed, as could a weak one to a uniform strain.", "The Debye temperature is that of a Debye spectrum with the same mean frequency, and can lie far from the usual one, which rests on the sound waves.", "Wavevectors q are in the reciprocal axes of the conventional cell. After ≡ comes the shortest equivalent one.", "The remaining notes are on the crystal's structure and ground state.", "The gap in r²SCAN is typically 20 to 30% too narrow, by our tests."], "caution": "Some of these results are doubtful; see the notes after them.", "values": {"has_imaginary_modes": null, "highest_frequency_cm-1": 2277, "optical_frequencies_at_gamma_cm-1": [28, 51, 51, 91, 91, 97, 118, 118, 124, 148, 163, 188, 188, 196, 217, 232, 232, 289, 304, 371, 377, 377, 546, 598, 606, 610, 610, 617, 629, 629, 733, 776, 776, 820, 1330, 1330, 1356, 1357, 2172, 2176, 2176, 2192], "highest_longitudinal_frequency_at_gamma_cm-1": 2256, "frequencies_at_zone_boundary_cm-1": {"q = (1/2, 1/2, 0)": [19, 30, 44, 49, 57, 69, 87, 101, 108, 112, 122, 145, 147, 157, 162, 190, 191, 217, 222, 240, 285, 334, 378, 379, 400, 543, 601, 608, 608, 611, 618, 630, 632, 735, 777, 788, 826, 1330, 1344, 1355, 1358, 2169, 2178, 2182, 2259], "q = (1/2, 0, 1/2)": [28, 39, 48, 50, 65, 72, 88, 99, 112, 115, 135, 139, 150, 162, 185, 187, 195, 213, 230, 256, 285, 308, 375, 386, 391, 542, 601, 607, 609, 610, 619, 630, 634, 734, 781, 783, 835, 1333, 1337, 1353, 1355, 2165, 2166, 2209, 2215], "q = (0, 0, 1) ≡ (1, 0, 0)": [29, 43, 43, 64, 72, 72, 75, 110, 110, 136, 136, 137, 144, 156, 156, 165, 200, 213, 227, 227, 283, 367, 370, 399, 399, 541, 604, 608, 608, 608, 622, 629, 629, 737, 784, 784, 822, 1340, 1340, 1351, 1355, 2156, 2167, 2167, 2277]}, "dispersion_cm-1": {"(ζ, 0, 0)": {"ζ = 0": [0, 0, 0, 28, 51, 59, 91, 93, 97, 118, 124, 125, 148, 163, 188, 196, 197, 217, 232, 262, 289, 304, 371, 377, 395, 546, 598, 606, 610, 612, 617, 629, 644, 733, 776, 800, 820, 1330, 1345, 1356, 1357, 2172, 2176, 2192, 2256], "ζ = 1/2*": [24, 28, 42, 50, 57, 64, 80, 102, 114, 126, 129, 142, 146, 155, 171, 184, 208, 217, 228, 237, 285, 334, 363, 389, 396, 542, 600, 606, 610, 610, 619, 629, 637, 735, 780, 792, 822, 1328, 1342, 1357, 1358, 2168, 2170, 2181, 2266], "ζ = 1": [29, 43, 43, 64, 72, 72, 75, 110, 110, 136, 136, 137, 144, 156, 156, 165, 200, 213, 227, 227, 283, 367, 370, 399, 399, 541, 604, 608, 608, 608, 622, 629, 629, 737, 784, 784, 822, 1340, 1340, 1351, 1355, 2156, 2167, 2167, 2277]}, "(ζ, ζ, 0)": {"ζ = 0": [0, 0, 0, 28, 51, 59, 91, 93, 97, 118, 124, 125, 148, 163, 188, 196, 197, 217, 232, 262, 289, 304, 371, 377, 395, 546, 598, 606, 610, 612, 617, 629, 644, 733, 776, 800, 820, 1330, 1345, 1356, 1357, 2172, 2176, 2192, 2256], "ζ = 1/4": [10, 25, 34, 46, 53, 68, 88, 89, 105, 114, 127, 142, 147, 158, 177, 188, 204, 216, 230, 237, 288, 320, 372, 378, 398, 544, 599, 606, 610, 611, 617, 630, 639, 734, 777, 794, 823, 1330, 1345, 1356, 1357, 2171, 2177, 2187, 2258], "ζ = 1/2": [19, 30, 44, 49, 57, 69, 87, 101, 108, 112, 122, 145, 147, 157, 162, 190, 191, 217, 222, 240, 285, 334, 378, 379, 400, 543, 601, 608, 608, 611, 618, 630, 632, 735, 777, 788, 826, 1330, 1344, 1355, 1358, 2169, 2178, 2182, 2259]}, "(0, 0, ζ)": {"ζ = 0": [0, 0, 0, 40, 51, 51, 91, 91, 97, 118, 118, 128, 148, 188, 188, 196, 196, 232, 232, 237, 289, 304, 377, 377, 380, 546, 598, 606, 610, 610, 618, 629, 629, 733, 776, 776, 854, 1330, 1330, 1356, 1357, 2176, 2176, 2179, 2192], "ζ = 1/2*": [32, 32, 33, 54, 54, 78, 78, 83, 110, 129, 129, 133, 145, 183, 183, 189, 194, 208, 235, 235, 287, 321, 385, 387, 387, 545, 600, 607, 609, 609, 620, 630, 630, 735, 780, 780, 839, 1338, 1338, 1350, 1353, 2161, 2171, 2171, 2233], "ζ = 1": [29, 43, 43, 64, 72, 72, 75, 110, 110, 136, 136, 137, 144, 156, 156, 165, 200, 213, 227, 227, 283, 367, 370, 399, 399, 541, 604, 608, 608, 608, 622, 629, 629, 737, 784, 784, 822, 1340, 1340, 1351, 1355, 2156, 2167, 2167, 2277]}}, "density_of_states": {"bin_width_cm-1": 200, "percent_of_modes": [37, 18, 3, 22, 2, 0, 9, 0, 0, 0, 6, 3]}, "mean_frequency_cm-1": 587, "mean_frequency_by_element_cm-1": {"Rb": 44, "La": 130, "Si": 534, "C": 859, "N": 583}, "debye_temperature_of_the_mean_frequency_K": 1126, "widest_gap_cm-1": 797, "branch_groups": [{"branches": 20, "range_cm-1": [0, 262], "kinetic_energy_percent": {"N": 54, "Rb": 15, "La": 15, "C": 12}}, {"branches": 1, "range_cm-1": [283, 291], "kinetic_energy_percent": {"N": 87, "C": 11}}, {"branches": 4, "range_cm-1": [304, 402], "kinetic_energy_percent": {"N": 64, "C": 24, "Si": 11}}, {"branches": 1, "range_cm-1": [541, 547], "kinetic_energy_percent": {"C": 62, "N": 37}}, {"branches": 5, "range_cm-1": [598, 622], "kinetic_energy_percent": {"C": 68, "N": 28}}, {"branches": 2, "range_cm-1": [629, 644], "kinetic_energy_percent": {"C": 56, "Si": 24, "N": 19}}, {"branches": 1, "range_cm-1": [733, 737], "kinetic_energy_percent": {"N": 75, "C": 25}}, {"branches": 2, "range_cm-1": [776, 800], "kinetic_energy_percent": {"N": 59, "Si": 31}}, {"branches": 1, "range_cm-1": [820, 854], "kinetic_energy_percent": {"N": 52, "Si": 41}}, {"branches": 4, "range_cm-1": [1327, 1359], "kinetic_energy_percent": {"N": 97}}, {"branches": 4, "range_cm-1": [2156, 2277], "kinetic_energy_percent": {"C": 68, "N": 32}}], "zero_point_energy_meV_per_atom": 109.2, "vibrational_free_energy_meV_per_atom": {"50 K": 108, "100 K": 105, "200 K": 93, "298 K": 73, "600 K": -16, "1000 K": -183}, "vibrational_entropy_J_per_K_mol_atoms": {"50 K": 3.5, "100 K": 8.3, "200 K": 15.9, "298 K": 21.7, "600 K": 34.5, "1000 K": 45.5}, "isochoric_heat_capacity_J_per_K_mol_atoms": {"50 K": 4.9, "100 K": 8.8, "200 K": 13.2, "298 K": 16.0, "600 K": 20.3, "1000 K": 22.6}, "isochoric_specific_heat_at_298_K_J_per_g_K": 0.583, "mean_on_site_force_constant_N_per_m": {"Rb": 12, "La": 186, "Si": 613, "C": 920, "N": 554}, "rms_displacement_along_one_axis_at_298_K_Å": null, "rms_displacement_along_one_axis_at_0_K_Å": null, "rms_displacement_by_axis_at_298_K_Å": null}, "structure": {"cell": {"a": 8.516, "c": 6.865}, "sites": [["Rb", "2a", 0, 0, 0], ["La", "2c", 0, 0.5, 0.25], ["Si", "2d", 0, 0.5, 0.75], ["C", "8g", 0.1896, 0.2759, 0.632], ["N", "8g", 0.0956, 0.6222, 0.9089], ["N", "8g", 0.1566, 0.7446, 0.3338]], "relaxed_in": "r²SCAN", "starting_structure": "a calculated one from the Materials Project"}, "ground_state": {"method": "r²SCAN", "program": "dft", "energy_above_hull_meV_per_atom": 23, "magnetic_order": "none"}, "notes_on_the_results": {"notes": ["No mode is imaginary at the wavevectors that were calculated. Between them the interpolation dips to 26i cm⁻¹ in a few modes, which is probably its own error. Calculated directly at q = (1/4, 1/4, 0), where it gave 21i, the lowest mode is 10 cm⁻¹.", "The zone's boundary is listed only where a wave doubles the cell. The softest mode there has 36% of its kinetic energy on Rb, 27% on La and 26% on N. Rb moves furthest.", "The displacements are unsettled and may be far off, and the sums at 50 to 200 K are less sure than the rest, since they rest on the longest waves, which the interpolation makes too soft.", "A mode at Γ or on the zone's boundary is too soft, beside the calculation's noise, to be sure of its frequency or that it's real.", "The dispersion's lines are in the reciprocal axes of the conventional cell, and run from Γ up to the wave that doubles the primitive cell. A point with * is interpolated, which is least sure for the lowest branches, and can make a real mode imaginary. At ζ = 0 the longitudinal modes have their shift for that direction. Here the interpolation may well make the lowest modes too soft."]}, "run_times": {"this_property": ["r²SCAN single point, 26 runs (15 atoms): from 14 s (48 k-points) to 31 s (4×4×4 k-mesh) on 4 vCPUs, summing to 10 min.", "r²SCAN single point, 105 runs: from 8 s (30 atoms, 32 k-points) to 26 s (60 atoms, 12 k-points) on 16 vCPUs, summing to 23 min.", "r²SCAN DFPT permittivity and Born charges with their ground state (15 atoms, 45 k-points, further k-points of its own for the field's response): 11 s on 16 vCPUs (AMD EPYC).", "phonopy, phonon spectrum and thermal properties from given force constants (15 atoms): 16 s on 4 vCPUs (Intel Xeon).", "phonopy, phonon density of states from given force constants (15 atoms): 7 s on 4 vCPUs (Intel Xeon).", "phonopy, phonon dispersion from given force constants (15 atoms): 1 s on 4 vCPUs (Intel Xeon).", "Together these used 7.0 vCPU-hours."]}}